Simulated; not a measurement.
{"formula": "Na2PdSe2", "space_group": "Cmc2_1", "property": "band gap under pressure", "method": {"name": "r²SCAN, from cells of slightly less and more volume with the shape and atoms relaxed, at 0 K", "program": "dft", "known_error": "In our tests of r²SCAN on nine mostly stiff crystals without moments, the gap's dE/d ln V was on average 1.0 eV from the measured one and its dE/dP 7 meV per GPa, though a soft crystal's error per GPa can be many times that."}, "caution": "Some of these results are doubtful; see the notes after them.", "values": {"gap_slope_with_pressure_meV_per_GPa": 5.5, "gap_slope_with_log_volume_eV": -0.19, "least_direct_gap_slope_with_log_volume_eV": -0.6, "hydrostatic_bulk_modulus_GPa": 34.7}, "structure": {"cell": {"a": 3.711, "b": 10.707, "c": 11.319}, "sites": [["Na", "4a", 0, 0.0634, 0], ["Na", "4a", 0, 0.3242, 0.2205], ["Pd", "4a", 0, 0.3648, 0.8788], ["Se", "4a", 0, 0.0468, 0.2592], ["Se", "4a", 0, 0.2225, 0.4998]], "relaxed_in": "r²SCAN", "starting_structure": "a calculated one from the Materials Project"}, "ground_state": {"method": "r²SCAN", "program": "dft", "energy_above_hull_meV_per_atom": 0, "band_gap_eV": 0.91, "magnetic_order": "none"}, "notes_on_the_results": {"notes": ["With 2% less and more volume (steps of 0.02 in ln V), and the shape and atoms relaxed, the pressure changes by +0.73 and −0.66 GPa, which is a bulk modulus of 34.7 GPa. Each 1% of volume changes a by 0.16%, b by 0.38% and c by 0.45%.", "The r²SCAN gap changes by +4 meV when squeezed and by −4 meV when stretched, so dE/d ln V is −0.19 eV and dE/dP is 5.5 meV per GPa.", "The least direct gap changes by +12 meV when squeezed and by −11 meV when stretched, so its dE/d ln V is −0.60 eV and its dE/dP is 17.2 meV per GPa.", "A slope of under 1 eV in the volume is within the method's error, so even its sign is unsure.", "The remaining notes are on the crystal's structure and ground state.", "An estimate puts this formula's other structure higher. It rests on a stored DFT result in the DFT code's r²SCAN+rVV10, shifted by a fit to the scale of the DFT code's r²SCAN. Only the shift depends on a structure that a learned potential relaxed.", "At its size, the gap in r²SCAN is typically 20 to 40% too narrow, by our tests, and can be under half the real one."]}, "run_times": {"this_property": ["r²SCAN relaxation in a fixed cell, 8 runs (10 atoms, 180 k-points): from 14 s (2 steps) to 27 s (4 steps) on 16 vCPUs (AMD EPYC), summing to 2.5 min.", "r²SCAN single point with band energies, 3 runs (10 atoms, 48 k-points, bands at 33 k-points): 18 to 19 s each on 4 vCPUs (AMD EPYC), summing to 56 s.", "Together these used 44 vCPU-minutes."]}}